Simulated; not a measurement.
{"formula": "Mg3Pd2PtZn3", "space_group": "P-62m", "property": "electric field gradients and quadrupole couplings", "method": {"name": "r²SCAN", "program": "our DFT code", "known_error": "These runs use's own PAW data, which differ from the ground state's."}, "notes": ["The gradients are for atoms at rest. Vzz is the tensor's principal value of largest size. A coupling is the size of eQVzz/h, for the isotope's tabulated quadrupole moment Q (Stone, IAEA, INDC(NDS)-0833, 2021).", "Spin–orbit coupling is left out, which can move the gradients at and beside Pt. In our tests it moved some heavy elements' by next to nothing, and Bi's in Bi₂Se₃ by over half.", "We haven't compared a gradient at Pt with measurement, so the known error doesn't cover it."], "caution": "Some of these results are doubtful; see the notes after them.", "structure": {"cell": {"a": 7.511, "c": 2.863}, "sites": [["Mg", "3f", 0.2963, 0, 0], ["Pd", "2c", "1/3", "2/3", 0], ["Pt", "1b", 0, 0, 0.5], ["Zn", "3g", 0.628, 0, 0.5]], "relaxed_in": "r²SCAN", "starting_structure": "a calculated one from the Alexandria database"}, "values": {"sites": {"Mg": {"Vzz_1e21_V_per_m2": -1.49, "asymmetry": 0.56, "isotope": "25Mg", "quadrupole_coupling_size_MHz": 7.16, "highest_NQR_line_MHz": 2.04}, "Pd": {"Vzz_1e21_V_per_m2": -4.84, "asymmetry": 0.0, "isotope": "105Pd", "quadrupole_coupling_size_MHz": 77.2, "highest_NQR_line_MHz": 23.2}, "Pt": {"Vzz_1e21_V_per_m2": -8.22, "asymmetry": 0.0, "Vzz_axis": "along c (towards a neighbouring Pt)"}, "Zn": {"Vzz_1e21_V_per_m2": -2.28, "asymmetry": 0.95, "isotope": "67Zn", "quadrupole_coupling_size_MHz": 6.74, "highest_NQR_line_MHz": 1.8}}}, "ground_state": {"method": "r²SCAN", "program": "our DFT code", "energy_above_hull_meV_per_atom": 101, "magnetic_order": "none"}, "notes_on_the_results": {"notes": ["By Löwdin's projections in our DFT code, Pt's d orbitals hold 9.42 electrons, and dxy + dx²−y² − (dxz + dyz)/2 − dz² is +0.10, with z along the axis of Vzz. These counts move charge from anions to cations, so they compare only between sites with like neighbours, and to about 0.03 electron. A positive imbalance makes Vzz more positive, but uneven p orbitals, which aren't counted, often outweigh it.", "The gradient at Pd and Pt is what is left of large parts that cancel. In our repeats of gradients over 0.3 × 10²¹ V/m² that passed our other checks, our DFT code's and VASP's sizes differed by over a quarter at 3 of 36 sites of Pd.", "At Mg, Pd and Zn, a coarser mesh of k-points may change the gradient by up to a quarter, or by 0.04 × 10²¹ V/m² where it is small.", "Where the asymmetry is near 1, Vzz's sign and axis say little."]}, "run_times": {"this_property": ["Our DFT code, r²SCAN single point with electric field gradients (9 atoms, 3,388 k-points): 59 s on 4 vCPUs (Intel Xeon).", "Our DFT code, r²SCAN single point with electric field gradients on a coarser k-mesh as a check (9 atoms, 1,782 k-points): 96 s on 4 vCPUs (Intel Xeon).", "Our DFT code, r²SCAN single point (9 atoms, 833 k-points): 23 s on 4 vCPUs (AMD EPYC).", "Together these used 12 vCPU-minutes."]}}